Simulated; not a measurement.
{"formula": "TlCd(NO2)3", "space_group": "R3", "property": "point defect", "of": {"defect": "Cl on O's site", "site": ["O", "9b", 0.0013, 0.7671, 0.2945]}, "method": {"name": "HSE06 supercell at one k-point, with the atoms held where r²SCAN left them after a search in PBEsol, and corrected for its size", "program": "VASP 6.6.1, with our DFT code for the band gap and the permittivities, and pydefect 0.10.1 for the correction"}, "notes": ["Only the nearest neighbours are listed, so longer bonds may be left out.", "In such a compound of Tl, HSE06's gap may be too wide as well as too narrow, and the levels' depths err with it.", "The remaining notes are on the crystal's structure and ground state.", "The gap of an oxide of Zn, Cd, In or tetravalent Sn in r²SCAN is often half the real one.", "With spin–orbit coupling a gap in r²SCAN is usually too narrow, so it needn't be nearer the real one than the gap without."], "caution": "Some of these results are doubtful; see the notes after them.", "values": {"host_band_gap_eV": 3.85, "stable_charges": [1, 0, -1], "transition_levels": [{"charges": "+1/0", "above_valence_band_eV": 0.94, "below_conduction_band_eV": 2.92}, {"charges": "0/-1", "above_valence_band_eV": 2.19, "below_conduction_band_eV": 1.67}]}, "structure": {"cell": {"a": 7.615, "c": 9.151}, "sites": [["Tl", "3a", 0, 0, 0], ["Cd", "3a", 0, 0, 0.4758], ["N", "9b", 0.1699, 0.7814, 0.32], ["O", "9b", 0.0013, 0.7671, 0.2945], ["O", "9b", 0.1119, 0.3764, 0.4265]], "relaxed_in": "r²SCAN", "starting_structure": "a calculated one from the Materials Project"}, "ground_state": {"method": "r²SCAN", "program": "our DFT code", "energy_above_hull_meV_per_atom": 106, "magnetic_order": "none"}, "notes_on_the_results": {"notes": ["Charges from +1 to −1 were calculated, in a supercell of 88 atoms whose images lie 10.7 Å apart. There, at one mean-value k-point, away from Γ, VASP relaxed 14 defect structures with PBEsol, and then, with r²SCAN, the best at each charge that the defect held. A relaxation stops, often at its first step in the second functional, once it is predicted to gain under 4 meV more in the first or 8 meV in the second, and that gain is counted. One that runs out of steps may have up to 50 meV left. The size correction (after Kumagai and Oba) uses a static permittivity of 10.5 to 10.8 by axis. Of two sites it is on the one that is lowest at a charge of +1, by 0.06 eV in PBEsol. Its other charges were started only there, and on another site its levels may differ.", "VASP then ran HSE06 on three of the defect's structures and on the perfect cell, with the atoms held. Those are the states that were stable in r²SCAN or might become so, and the hybrid hasn't tested any other charge. The valence-band top is the perfect cell's highest level, moved by r²SCAN's step from its k-point to the true top, and the gap of 3.9 eV is HSE06's by our DFT code. These values leave out spin–orbit coupling, which narrows the ground state's gap by 0.14 eV.", "As the Fermi level rises through the gap, the defect's charge goes from +1 to 0, then −1. (+1/0) lies 0.94 eV above the valence-band top and 2.92 eV below the conduction-band bottom. (0/−1) lies 2.19 eV above the valence-band top and 1.67 eV below the conduction-band bottom.", "Counting from the valence-band top, the study from r²SCAN's energies, in the same gap, has (+1/0) at 1.09 eV; (0/−1) at 2.14 eV.", "At a charge of +1, it has 1 N at 2.12 Å and 1 Cd at 2.66 Å, where O had 1 N at 1.25 Å and 1 Cd at 2.43 Å, and one N atom has moved 0.7 Å away from the defect's site. At a charge of 0, with one unpaired electron and 92% of the atoms' spin on one N and one O, it has 1 N at 2.40 Å, 2 Cd at 2.62 to 3.26 Å and 2 Tl at 3.05 to 3.11 Å, where O had 1 N at 1.25 Å, 2 Cd at 2.43 to 3.29 Å and 2 Tl at 3.02 to 3.23 Å, and one N atom has moved 1.1 Å away from the defect's site. At a charge of −1, it has 2 Cd at 2.64 to 2.86 Å, 6 O at 2.93 to 3.21 Å, 2 Tl at 3.01 to 3.05 Å and 1 N at 3.15 Å, where O had 1 N at 1.25 Å, 6 O at 2.12 to 3.32 Å, 1 Cd at 2.43 Å and 2 Tl at 3.02 to 3.23 Å, and lies 0.4 Å off the site, and one N atom has moved 1.8 Å away from the defect's site.", "At a charge of −1, HSE06 leaves a force of 1.8 eV/Å, net of any in the perfect cell, on an atom, so that state might gain up to some tenths of an eV by relaxing.", "The remaining notes are on the crystal's structure and ground state.", "Learned potentials relaxed some other structures of this formula and put them higher, and DFT didn't calculate them, so one may still be lower."], "on_the_method": {"known_error": "Twenty donors' levels were 0.13 eV from measured ones on average, but the eight deeper than 0.1 eV were 0.3 off and the worst 1.2."}}, "run_times": {"this_property": ["Our DFT code, r²SCAN single point (11 atoms, 250 k-points): 20 s on 4 vCPUs (Intel Xeon).", "Our DFT code, HSE06 single point with band energies (11 atoms, 54 k-points, bands at 2 k-points): 25 s on 16 vCPUs (AMD EPYC).", "Our DFT code, r²SCAN single point with band energies (11 atoms, 128 k-points, bands at 4 k-points): 13 s on 4 vCPUs (Intel Xeon).", "Our DFT code, r²SCAN DFPT Γ-point phonons, permittivity and Born charges with their ground state (11 atoms, 108 k-points, further k-points of its own for the field's response): 20 s on 16 vCPUs (AMD EPYC).", "pydefect, finite-size charge corrections, 17 runs: 2 to 3 s each on 4 vCPUs (AMD EPYC), summing to 40 s.", "Its runs, timed or not, include those on the perfect crystal, and the semilocal search for the defect's structures."]}}